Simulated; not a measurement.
{"formula": "Cu2NiF8", "space_group": "P2_1/c", "property": "orbital make-up of the electronic states", "method": {"name": "r²SCAN+U (U = 3 eV on Cu and 2.4 eV on Ni), with Löwdin's projections of the states", "program": "our DFT code", "known_error": "In our tests on eleven compounds of Cr to Ni, VASP's U, which acts on other orbitals than our DFT code's, gave the d states 1 to 9 points more of the valence edge, in one made the lowest empty state another band's, and moved the d states' centre up by up to 0.4 eV and the anion's p down by up to 0.6 in the five where those were compared, while another choice of orbitals often changes a share by 10 to 60% of itself."}, "notes": ["Our DFT code projects the states on free atoms' orbitals, made orthogonal by Löwdin's method, and our own script averages over energy, so counts and shares are approximate.", "A shell's centre is the mean energy of the middle 80% of its filled states, over all its element's atoms, and its marks are the means around their 10% and 90% points. Its count includes its share of the bonds, so a formally empty shell has one too.", "What a shell has below the lowest energy that is counted, as in the 2s bands of N, O and F, is left out, so its count can be short.", "Energies are from the valence-band top, and states are counted down to −12 eV. A shell may have gaps between its marks, so its centre is a mean and needn't be a level. Weight in a distant band can pull a mark far out, and the centre too.", "The U lowers the filled states of the shell that it acts on and raises the empty ones, so these figures depend on its size.", "The shares of the highest filled and the lowest empty state are means over any states that are degenerate with them. Those within 0.3 eV can differ, since a flatter band nearby can outweigh that state.", "The rest of the states lies in shells that aren't named, such as most elements' outer s, or in no orbital, as between the atoms. Most metals' empty p shells aren't projected on, so their neighbours' counts and shares take in part of that weight.", "The remaining notes are on the crystal's structure and ground state.", "In our tests on five chlorides and bromides, the gap in r²SCAN with a U was up to 1.5 eV too narrow. We have tested no fluoride, whose gap may be several eV too narrow.", "r²SCAN+U can choose the wrong magnetic order, or give one to a crystal that really has none."], "caution": "The crystal's structure or ground state is in some doubt; see the notes after the results.", "structure": {"cell": {"a": 5.25, "b": 4.897, "c": 10.535, "beta": 108.63}, "sites": [["Cu", "4e", 0.3711, 0.2423, 0.3146], ["Ni", "2a", 0, 0, 0], ["F", "4e", 0.0817, 0.2032, 0.1717], ["F", "4e", 0.1673, 0.2195, 0.4203], ["F", "4e", 0.3394, 0.7126, 0.5432], ["F", "4e", 0.4266, 0.7506, 0.2895]], "relaxed_in": "r²SCAN+U (U = 3 eV on Cu and 2.4 eV on Ni)", "starting_structure": "a guess, made by putting other elements into another crystal's structure, and relaxing or resizing it with learned potentials"}, "values": {"filled_shells": {"Cu 3d": {"electrons_per_atom": 8.9, "centre_eV": -3.62, "lower_mark_eV": -5.5, "upper_mark_eV": -1.1}, "Ni 3d": {"electrons_per_atom": 8.1, "centre_eV": -1.61, "lower_mark_eV": -4.6, "upper_mark_eV": -0.1}, "F 2p": {"electrons_per_atom": 5.6, "centre_eV": -2.51, "lower_mark_eV": -5.2, "upper_mark_eV": -0.7}}, "shares_within_0.3_eV_of_the_valence_band_top_percent": {"Ni 3d": 50, "F 2p": 44, "Cu 3d": 6, "the rest": 1}, "shares_within_0.3_eV_of_the_conduction_band_bottom_percent": {"Cu 3d": 48, "F 2p": 47, "Ni 3d": 2, "the rest": 4}, "shares_of_the_highest_filled_state_percent": {"Ni 3d": 60, "F 2p": 37, "Cu 3d": 3}, "shares_of_the_lowest_empty_state_percent": {"Cu 3d": 49, "F 2p": 42, "Ni 3d": 2, "the rest": 6}, "other_spins_edge_below_the_valence_band_top_eV": 0.02, "other_spins_edge_above_the_conduction_band_bottom_eV": 0.23, "top_and_bottom_have_opposite_spins": true}, "ground_state": {"method": "r²SCAN+U", "program": "our DFT code", "energy_above_hull_meV_per_atom": 92, "magnetic_order": "ferromagnetic", "kind_of_order_is_decided_in_this_method": false}, "notes_on_the_results": {"notes": ["The remaining notes are on the crystal's structure and ground state.", "The magnetic order is undecided, since the lowest states are too close to rank with confidence.", "The gap depends on the order: in r²SCAN+U and on the same k-points, another state, with opposed spins and no net moment, has a gap that is 0.05 eV wider.", "The electrons with a U may settle in several states, and this is the lowest that a search found in this cell."]}, "run_times": {"this_property": ["Our DFT code, r²SCAN+U single point with density of states (22 atoms, 75 k-points, 792-point k-mesh for the density of states, spin-polarised): 1.9 min on 16 vCPUs (AMD EPYC)."]}}